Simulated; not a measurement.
{"formula": "NiSnP", "space_group": "P2_1/c", "property": "electric field gradients and quadrupole couplings", "method": {"name": "r²SCAN", "program": "our DFT code", "known_error": "In our tests on 74 crystals, 83 quadrupole couplings of various elements lay typically 10% from the measured ones, and within 25% four times in five, though small ones can be far off."}, "notes": ["The gradients are for atoms at rest. Vzz is the tensor's principal value of largest size. A coupling is the size of eQVzz/h, for the isotope's tabulated quadrupole moment Q (Stone, IAEA, INDC(NDS)-0833, 2021).", "Spin–orbit coupling is left out, which can move the gradients at and beside Sn. In our tests it moved some heavy elements' by next to nothing, and Bi's in Bi₂Se₃ by over half.", "The gradient at Ni is less sure than the known error says. In our repeats of gradients over 0.3 × 10²¹ V/m² that passed our other checks, our DFT code's and VASP's sizes differed by over a quarter at 17 of 48 sites of Ni and 12 of 44 of Ir, against 4% of all others.", "The remaining notes are on the crystal's structure and ground state.", "r²SCAN puts grey tin, the reference for Sn, about 0.1 eV per atom too far below white tin, the metal (against the real difference in Mehl et al., arXiv:2010.07168). So a metal's formation energy can be about 0.1 eV too high for each Sn atom, as our fit to measured intermetallics also finds, with a wide scatter. That changes its energy above the hull only where elemental Sn is a competing phase."], "caution": "Some of these results are doubtful; see the notes after them.", "values": {"sites": {"Ni": {"Vzz_1e21_V_per_m2": -3.22, "asymmetry": 0.23, "Vzz_axis": "towards a neighbouring P", "isotope": "61Ni", "quadrupole_coupling_size_MHz": 12.6, "highest_NQR_line_MHz": 6.35}, "Sn": {"Vzz_1e21_V_per_m2": 7.35, "asymmetry": 0.61}, "P": {"Vzz_1e21_V_per_m2": 5.37, "asymmetry": 0.71}}}, "structure": {"cell": {"a": 6.101, "b": 6.036, "c": 6.117, "beta": 116.81}, "sites": [["Ni", "4e", 0.1961, 0.0237, 0.2033], ["Sn", "4e", 0.342, 0.6311, 0.1442], ["P", "4e", 0.1499, 0.1394, 0.8377]], "relaxed_in": "r²SCAN", "starting_structure": "a calculated one from the Alexandria database"}, "ground_state": {"method": "r²SCAN", "program": "our DFT code", "energy_above_hull_meV_per_atom": 33, "magnetic_order": "none"}, "notes_on_the_results": {"notes": ["By Löwdin's projections, Ni's d orbitals hold 8.82 electrons, and dxy + dx²−y² − (dxz + dyz)/2 − dz² is −0.05, with z along the axis of Vzz. These counts move charge from anions to cations, so they compare only between sites with like neighbours, and to about 0.03 electron. A positive imbalance makes Vzz more positive, but uneven p orbitals, which aren't counted, often outweigh it.", "At Sn and P, a coarser mesh of k-points may change the gradient by up to a quarter, or by 0.04 × 10²¹ V/m² where it is small."]}, "run_times": {"this_property": ["Our DFT code, r²SCAN single point with electric field gradients, 2 runs (12 atoms): 10 s (448 k-points) and 23 s (972 k-points) on 16 vCPUs (AMD EPYC).", "Our DFT code, r²SCAN single point (12 atoms, 448 k-points): 19 s on 16 vCPUs (AMD EPYC).", "Together these used 14 vCPU-minutes."]}}